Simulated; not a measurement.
{"material": "β-Ga₂O₃/β-Al₀.₅In₀.₂₅Ga₁.₂₅O₃ on β-In₀.₂₅Ga₁.₇₅O₃(010)", "family": "junctions of β-Ga₂O₃'s alloys", "design": {"substrate": "beta-In0.25Ga1.75O3", "face": "010", "first": "beta-Ga2O3", "second": "beta-Al0.5In0.25Ga1.25O3"}, "junction": "β-Ga₂O₃/β-Al₀.₅In₀.₂₅Ga₁.₂₅O₃ on β-In₀.₂₅Ga₁.₇₅O₃(010)", "structure": "β-gallia", "substrate": "β-In₀.₂₅Ga₁.₇₅O₃", "face": "(010)", "method": {"program": "dft", "version": "0.2.0 for most permittivities and relaxations of superlattices", "settings": "PAW at 520 eV. Each layer is relaxed in r²SCAN as a strained bulk crystal. Its band edges are those of a dielectric-dependent hybrid, which is PBE0 with its share of exact exchange set once to the inverse of the layer's electronic permittivity in r²SCAN. r²SCAN adds the shifts from a finer k-mesh and from spin–orbit coupling. The potentials at the atoms of an r²SCAN superlattice line up the two layers, whose middles are held while the interfaces relax, and the barriers are the mean of its two interfaces'."}, "check_against_measurements": {"summary": "The barrier for electrons was compared with 10 measured junctions of β-(Al,Ga)₂O₃ on β-Ga₂O₃ (Bhuiyan et al., 2020, 2021 and 2023; Wakabayashi et al., 2018), each a valence offset from photoemission plus measured gaps, with up to 52% Al, which was rounded to eighths. Its mean error was 0.07 eV in a value and 0.12 eV in a change between two junctions, but nine of the ten come from one laboratory and are uncertain by 0.15 to 0.2 eV, and four are on (100), which isn't offered here since its calculated value depends by up to 0.2 eV on where the alloy's cell is cut. The barrier for holes, on which the type of alignment rests, failed its check, and the face's effect, alloys with In or more Al, other substrates and the gaps are unchecked.", "properties": {"barrier for electrons": {"bar": "met", "least_change_taken_as_resolved": "0.2 eV"}}, "failed": {"barrier for holes": "an error in a change of 0.133 eV, against a bar of 0.06 and 0.125 for predicting no change"}}, "warnings": "An alloy is one small ordered cell, the interfaces are undoped, and the atoms don't vibrate. Whether a layer could be grown, or would relax its strain, separate or take another structure, is untested.", "definitions": "The barrier for electrons is the second layer's conduction edge less the first's, and that for holes is the first's valence edge less the second's. Of the four methods, the last is the result, and the only one that the check against measurements speaks of. The substrate only sets the lattice in the plane. Strain is positive under tension, against a lattice that in an alloy is interpolated linearly between calculated ones.", "barriers_from_the_first_layer_into_the_second_eV": {"r²SCAN": {"electrons": 0.244, "holes": -0.137}, "HSE06": {"electrons": 0.201, "holes": -0.138}, "dielectric-dependent hybrid": {"electrons": 0.254, "holes": -0.043}, "that hybrid with spin–orbit coupling": {"electrons": 0.254, "holes": -0.043}}, "calculated_alignment": "between straddling and staggered, as one barrier is under 0.1 eV", "layers": [{"material": "β-Ga₂O₃", "is_an_ordered_model_of_an_alloy": false, "strains_along_the_cell_vectors_in_the_plane_percent": [0.9, 1.49], "principal_strains_in_the_plane_percent": [0.76, 1.83], "strain_along_the_growth_percent": -0.78, "mean_bonds_A": {"Ga–O": 2.008, "Ga–O in tetrahedra": 1.852}, "electronic_permittivity_r2scan": 3.8, "share_of_exact_exchange": 0.263, "orbitals_of_the_edges_r2scan": {"valence": {"O 2p": 0.986, "Ga 4p": 0.006, "Ga 3d": 0.007}, "conduction": {"O 2s": 0.313, "O 2p": 0.008, "Ga 4s": 0.662, "Ga 4p": 0.017}}, "gap_eV": {"r²SCAN": 2.866, "HSE06": 4.009, "dielectric-dependent hybrid": 4.856, "that hybrid with spin–orbit coupling": 4.856}, "structure_before_relaxing_A": {"symbols": ["O", "O", "O", "O", "O", "O", "O", "O", "O", "O", "O", "O", "Ga", "Ga", "Ga", "Ga", "Ga", "Ga", "Ga", "Ga"], "cell": [[5.861, 0.0, 0.0], [-2.865968, 12.101253, 0.0], [0.0, 0.0, 3.015658]], "positions": [[0.171825, 1.996707, 0.0], [2.803931, 2.093517, 0.0], [0.084757, 6.002222, 0.0], [2.910275, 6.099032, 0.0], [0.191102, 10.007736, 0.0], [2.823207, 10.104546, 0.0], [4.343259, 0.048405, 1.507829], [1.624086, 3.95711, 1.507829], [4.256191, 4.05392, 1.507829], [-1.261159, 8.047333, 1.507829], [1.370947, 8.144143, 1.507829], [-1.348227, 12.052848, 1.507829], [3.046217, 4.114426, 0.0], [-0.051185, 7.986827, 0.0], [1.381799, 1.9362, 1.507829], [1.613233, 10.165053, 1.507829], [4.401558, 1.089113, 0.0], [-1.406526, 11.01214, 0.0], [0.026458, 4.961514, 1.507829], [2.968574, 7.139739, 1.507829]]}, "structure_after_relaxing_A": {"symbols": ["O", "O", "O", "O", "O", "O", "O", "O", "O", "O", "O", "O", "Ga", "Ga", "Ga", "Ga", "Ga", "Ga", "Ga", "Ga"], "cell": [[5.861, 0.0, 0.0], [-2.865968, 12.101253, 0.0], [0.0, 0.0, 3.015224]], "positions": [[0.172199, 1.965587, 0.0], [2.815532, 2.104829, -0.0], [0.084537, 6.007767, -0.0], [2.910495, 6.093486, 0.0], [0.1795, 9.996424, 0.0], [2.822833, 10.135666, -0.0], [4.343479, 0.042859, 1.507612], [1.612484, 3.945798, 1.507612], [4.255817, 4.085039, 1.507612], [-1.260785, 8.016214, 1.507612], [1.382548, 8.155455, 1.507612], [-1.348447, 12.058394, 1.507612], [3.028705, 4.136178, -0.0], [-0.033673, 7.965075, 0.0], [1.399311, 1.914449, 1.507612], [1.595721, 10.186804, 1.507612], [4.404574, 1.095142, -0.0], [-1.409542, 11.006111, 0.0], [0.023442, 4.955484, 1.507612], [2.97159, 7.145769, 1.507612]]}}, {"material": "β-Al₀.₅In₀.₂₅Ga₁.₂₅O₃", "is_an_ordered_model_of_an_alloy": true, "strains_along_the_cell_vectors_in_the_plane_percent": [0.81, 0.91], "principal_strains_in_the_plane_percent": [0.8, 0.95], "strain_along_the_growth_percent": -0.76, "mean_bonds_A": {"In–O": 2.141, "Ga–O": 2.004, "Al–O": 1.962, "Ga–O in tetrahedra": 1.851}, "electronic_permittivity_r2scan": 3.61, "share_of_exact_exchange": 0.277, "orbitals_of_the_edges_r2scan": {"valence": {"O 2p": 0.983, "Ga 3d": 0.009}, "conduction": {"O 2s": 0.291, "O 2p": 0.064, "In 5s": 0.138, "Ga 4s": 0.415, "Ga 4p": 0.01, "Al 3s": 0.077}}, "gap_eV": {"r²SCAN": 2.974, "HSE06": 4.072, "dielectric-dependent hybrid": 5.066, "that hybrid with spin–orbit coupling": 5.067}, "structure_before_relaxing_A": {"symbols": ["O", "O", "O", "O", "O", "O", "O", "O", "O", "O", "O", "O", "In", "Ga", "Al", "Al", "Ga", "Ga", "Ga", "Ga"], "cell": [[5.861, 0.0, 0.0], [-2.865968, 12.101253, 0.0], [0.0, 0.0, 3.038148]], "positions": [[0.171825, 1.996707, 0.0], [2.803931, 2.093517, 0.0], [0.084757, 6.002222, 0.0], [2.910275, 6.099032, 0.0], [0.191102, 10.007736, 0.0], [2.823207, 10.104546, 0.0], [4.343259, 0.048405, 1.519074], [1.624086, 3.95711, 1.519074], [4.256191, 4.05392, 1.519074], [-1.261159, 8.047333, 1.519074], [1.370947, 8.144143, 1.519074], [-1.348227, 12.052848, 1.519074], [3.046217, 4.114426, 0.0], [-0.051185, 7.986827, 0.0], [1.381799, 1.9362, 1.519074], [1.613233, 10.165053, 1.519074], [4.401558, 1.089113, 0.0], [-1.406526, 11.01214, 0.0], [0.026458, 4.961514, 1.519074], [2.968574, 7.139739, 1.519074]]}, "structure_after_relaxing_A": {"symbols": ["O", "O", "O", "O", "O", "O", "O", "O", "O", "O", "O", "O", "In", "Ga", "Al", "Al", "Ga", "Ga", "Ga", "Ga"], "cell": [[5.861, 0.0, 0.0], [-2.865968, 12.101253, 0.0], [0.0, 0.0, 3.03074]], "positions": [[0.177247, 1.808526, -0.0], [2.716698, 1.927408, 0.0], [0.158722, 6.076637, -0.0], [2.951813, 6.26934, 0.0], [0.217427, 10.053836, 0.0], [2.765956, 10.1563, -0.0], [4.325434, -0.041788, 1.51537], [1.477039, 3.80662, 1.51537], [4.412016, 4.030664, 1.51537], [-1.200606, 8.108647, 1.51537], [1.409879, 8.282192, 1.51537], [-1.387207, 12.030263, 1.51537], [2.99921, 4.117273, 0.0], [0.013416, 8.05289, -0.0], [1.321642, 1.791706, 1.51537], [1.590745, 10.214688, 1.51537], [4.367349, 1.005221, -0.0], [-1.43396, 10.986875, -0.0], [0.060304, 5.025473, 1.51537], [3.007198, 7.309761, 1.51537]]}}], "superlattice": {"thicknesses_A": {"β-Al₀.₅In₀.₂₅Ga₁.₂₅O₃": 10.6, "β-Ga₂O₃": 10.6}, "atoms_held": [2, 5, 9, 12, 16, 19, 22, 25, 29, 32, 36, 39, 44, 47, 50, 53, 58, 61, 64, 67, 71, 74, 78, 81, 85, 88, 93, 96, 100, 103, 107, 110, 113, 116, 121, 124, 127, 130, 135, 138], "structure_before_relaxing_A": {"symbols": ["O", "O", "O", "O", "O", "O", "O", "O", "O", "O", "O", "O", "O", "O", "O", "O", "O", "O", "O", "O", "O", "O", "O", "O", "O", "O", "O", "O", "O", "O", "O", "O", "O", "O", "O", "O", "O", "O", "O", "O", "O", "O", "In", "In", "In", "In", "Ga", "Ga", "Ga", "Al", "Al", "Al", "Al", "Al", "Al", "Al", "Ga", "Ga", "Ga", "Ga", "Ga", "Ga", "Ga", "Ga", "Ga", "Ga", "Ga", "Ga", "Ga", "Ga", "O", "O", "O", "O", "O", "O", "O", "O", "O", "O", "O", "O", "O", "O", "O", "O", "O", "O", "O", "O", "O", "O", "O", "O", "O", "O", "O", "O", "O", "O", "O", "O", "O", "O", "O", "O", "O", "O", "O", "O", "O", "O", "Ga", "Ga", "Ga", "Ga", "Ga", "Ga", "Ga", "Ga", "Ga", "Ga", "Ga", "Ga", "Ga", "Ga", "Ga", "Ga", "Ga", "Ga", "Ga", "Ga", "Ga", "Ga", "Ga", "Ga", "Ga", "Ga", "Ga", "Ga"], "cell": [[5.861, 0.0, 0.0], [-2.865968, 12.101253, 0.0], [0.0, 0.0, 21.160874]], "positions": [[0.177247, 1.808526, 0.0], [0.177247, 1.808526, 3.03074], [0.177247, 1.808526, 6.06148], [0.177247, 1.808526, 9.09222], [2.716698, 1.927408, 3.03074], [2.716698, 1.927408, 6.06148], [2.716698, 1.927408, 9.09222], [0.158722, 6.076637, 0.0], [0.158722, 6.076637, 3.03074], [0.158722, 6.076637, 6.06148], [0.158722, 6.076637, 9.09222], [2.951813, 6.26934, 3.03074], [2.951813, 6.26934, 6.06148], [2.951813, 6.26934, 9.09222], [0.217427, 10.053836, 0.0], [0.217427, 10.053836, 3.03074], [0.217427, 10.053836, 6.06148], [0.217427, 10.053836, 9.09222], [2.765956, 10.1563, 3.03074], [2.765956, 10.1563, 6.06148], [2.765956, 10.1563, 9.09222], [1.459466, 12.059465, 1.51537], [1.459466, 12.059465, 4.54611], [1.459466, 12.059465, 7.57685], [1.477039, 3.80662, 1.51537], [1.477039, 3.80662, 4.54611], [1.477039, 3.80662, 7.57685], [1.477039, 3.80662, 10.60759], [4.412016, 4.030664, 1.51537], [4.412016, 4.030664, 4.54611], [4.412016, 4.030664, 7.57685], [-1.200606, 8.108647, 1.51537], [-1.200606, 8.108647, 4.54611], [-1.200606, 8.108647, 7.57685], [-1.200606, 8.108647, 10.60759], [1.409879, 8.282192, 1.51537], [1.409879, 8.282192, 4.54611], [1.409879, 8.282192, 7.57685], [-1.387207, 12.030263, 1.51537], [-1.387207, 12.030263, 4.54611], [-1.387207, 12.030263, 7.57685], [-1.387207, 12.030263, 10.60759], [2.99921, 4.117273, 0.0], [2.99921, 4.117273, 3.03074], [2.99921, 4.117273, 6.06148], [2.99921, 4.117273, 9.09222], [0.013416, 8.05289, 3.03074], [0.013416, 8.05289, 6.06148], [0.013416, 8.05289, 9.09222], [1.321642, 1.791706, 1.51537], [1.321642, 1.791706, 4.54611], [1.321642, 1.791706, 7.57685], [1.590745, 10.214688, 1.51537], [1.590745, 10.214688, 4.54611], [1.590745, 10.214688, 7.57685], [1.590745, 10.214688, 10.60759], [4.367349, 1.005221, 0.0], [4.367349, 1.005221, 3.03074], [4.367349, 1.005221, 6.06148], [4.367349, 1.005221, 9.09222], [-1.43396, 10.986875, 3.03074], [-1.43396, 10.986875, 6.06148], [-1.43396, 10.986875, 9.09222], [0.060304, 5.025473, 1.51537], [0.060304, 5.025473, 4.54611], [0.060304, 5.025473, 7.57685], [3.007198, 7.309761, 1.51537], [3.007198, 7.309761, 4.54611], [3.007198, 7.309761, 7.57685], [3.007198, 7.309761, 10.60759], [0.172199, 1.965587, 12.115202], [0.172199, 1.965587, 15.130426], [0.172199, 1.965587, 18.14565], [2.815532, 2.104829, 12.115202], [2.815532, 2.104829, 15.130426], [2.815532, 2.104829, 18.14565], [2.815532, 2.104829, -0.0], [0.084537, 6.007767, 12.115202], [0.084537, 6.007767, 15.130426], [0.084537, 6.007767, 18.14565], [2.910495, 6.093486, 12.115202], [2.910495, 6.093486, 15.130426], [2.910495, 6.093486, 18.14565], [2.910495, 6.093486, -0.0], [0.1795, 9.996424, 12.115202], [0.1795, 9.996424, 15.130426], [0.1795, 9.996424, 18.14565], [2.822833, 10.135666, 12.115202], [2.822833, 10.135666, 15.130426], [2.822833, 10.135666, 18.14565], [2.822833, 10.135666, -0.0], [4.343479, 0.042859, 10.60759], [4.343479, 0.042859, 13.622814], [4.343479, 0.042859, 16.638038], [4.343479, 0.042859, 19.653262], [1.612484, 3.945798, 13.622814], [1.612484, 3.945798, 16.638038], [1.612484, 3.945798, 19.653262], [4.255817, 4.085039, 10.60759], [4.255817, 4.085039, 13.622814], [4.255817, 4.085039, 16.638038], [4.255817, 4.085039, 19.653262], [-1.260785, 8.016214, 13.622814], [-1.260785, 8.016214, 16.638038], [-1.260785, 8.016214, 19.653262], [1.382548, 8.155455, 10.60759], [1.382548, 8.155455, 13.622814], [1.382548, 8.155455, 16.638038], [1.382548, 8.155455, 19.653262], [-1.348447, 12.058394, 13.622814], [-1.348447, 12.058394, 16.638038], [-1.348447, 12.058394, 19.653262], [3.028705, 4.136178, 12.115202], [3.028705, 4.136178, 15.130426], [3.028705, 4.136178, 18.14565], [-0.033673, 7.965075, 12.115202], [-0.033673, 7.965075, 15.130426], [-0.033673, 7.965075, 18.14565], [-0.033673, 7.965075, -0.0], [1.399311, 1.914449, 10.60759], [1.399311, 1.914449, 13.622814], [1.399311, 1.914449, 16.638038], [1.399311, 1.914449, 19.653262], [1.595721, 10.186804, 13.622814], [1.595721, 10.186804, 16.638038], [1.595721, 10.186804, 19.653262], [4.404574, 1.095142, 12.115202], [4.404574, 1.095142, 15.130426], [4.404574, 1.095142, 18.14565], [-1.409542, 11.006111, 12.115202], [-1.409542, 11.006111, 15.130426], [-1.409542, 11.006111, 18.14565], [-1.409542, 11.006111, -0.0], [0.023442, 4.955484, 10.60759], [0.023442, 4.955484, 13.622814], [0.023442, 4.955484, 16.638038], [0.023442, 4.955484, 19.653262], [2.97159, 7.145769, 13.622814], [2.97159, 7.145769, 16.638038], [2.97159, 7.145769, 19.653262]]}, "structure_after_relaxing_A": {"symbols": ["O", "O", "O", "O", "O", "O", "O", "O", "O", "O", "O", "O", "O", "O", "O", "O", "O", "O", "O", "O", "O", "O", "O", "O", "O", "O", "O", "O", "O", "O", "O", "O", "O", "O", "O", "O", "O", "O", "O", "O", "O", "O", "In", "In", "In", "In", "Ga", "Ga", "Ga", "Al", "Al", "Al", "Al", "Al", "Al", "Al", "Ga", "Ga", "Ga", "Ga", "Ga", "Ga", "Ga", "Ga", "Ga", "Ga", "Ga", "Ga", "Ga", "Ga", "O", "O", "O", "O", "O", "O", "O", "O", "O", "O", "O", "O", "O", "O", "O", "O", "O", "O", "O", "O", "O", "O", "O", "O", "O", "O", "O", "O", "O", "O", "O", "O", "O", "O", "O", "O", "O", "O", "O", "O", "O", "O", "Ga", "Ga", "Ga", "Ga", "Ga", "Ga", "Ga", "Ga", "Ga", "Ga", "Ga", "Ga", "Ga", "Ga", "Ga", "Ga", "Ga", "Ga", "Ga", "Ga", "Ga", "Ga", "Ga", "Ga", "Ga", "Ga", "Ga", "Ga"], "cell": [[5.861, 0.0, 0.0], [-2.865968, 12.101253, 0.0], [0.0, 0.0, 21.160874]], "positions": [[0.160173, 1.869784, 0.072732], [0.174093, 1.820905, 3.046807], [0.177247, 1.808526, 6.06148], [0.147776, 1.86039, 9.031418], [2.715805, 1.932823, 3.046332], [2.716698, 1.927408, 6.06148], [2.738461, 1.951091, 9.038374], [0.119621, 6.036127, -0.016679], [0.155903, 6.067118, 3.027263], [0.158722, 6.076637, 6.06148], [0.12356, 6.040948, 9.114927], [2.951973, 6.267692, 3.038673], [2.951813, 6.26934, 6.06148], [2.932921, 6.260971, 9.073645], [0.200667, 10.030058, 0.055791], [0.217011, 10.052695, 3.038915], [0.217427, 10.053836, 6.06148], [0.212263, 10.038795, 9.095764], [2.768199, 10.15006, 3.046498], [2.765956, 10.1563, 6.06148], [2.757063, 10.157794, 9.075726], [1.457982, 12.054683, 1.53455], [1.459466, 12.059465, 4.54611], [1.452333, 12.048426, 7.568436], [1.49443, 3.817356, 1.510631], [1.477039, 3.80662, 4.54611], [1.491304, 3.816595, 7.589419], [1.55088, 3.905037, 10.709061], [4.411363, 4.022817, 1.495858], [4.412016, 4.030664, 4.54611], [4.404, 4.040381, 7.596009], [-1.200309, 8.092019, 1.523597], [-1.200606, 8.108647, 4.54611], [-1.200051, 8.105577, 7.580705], [-1.231591, 8.064068, 10.61049], [1.400492, 8.266022, 1.531852], [1.409879, 8.282192, 4.54611], [1.403357, 8.274351, 7.575291], [-1.38506, 12.04895, 1.534661], [-1.387207, 12.030263, 4.54611], [-1.388697, 12.034655, 7.576198], [-1.370349, 12.018976, 10.594125], [3.020332, 4.131819, -0.043332], [3.006274, 4.126338, 3.022054], [2.99921, 4.117273, 6.06148], [3.020162, 4.133141, 9.142661], [0.014247, 8.039322, 3.03398], [0.013416, 8.05289, 6.06148], [0.000899, 8.021121, 9.104373], [1.338661, 1.816619, 1.554083], [1.321642, 1.791706, 4.54611], [1.335432, 1.807861, 7.552758], [1.577886, 10.201895, 1.552296], [1.590745, 10.214688, 4.54611], [1.585566, 10.202735, 7.56686], [1.577235, 10.197201, 10.575645], [4.376013, 1.023138, 0.041378], [4.367934, 1.012985, 3.041102], [4.367349, 1.005221, 6.06148], [4.367811, 0.998105, 9.073524], [-1.434838, 10.984819, 3.036867], [-1.43396, 10.986875, 6.06148], [-1.437502, 10.974289, 9.078555], [0.064935, 5.010938, 1.513587], [0.060304, 5.025473, 4.54611], [0.065175, 5.018152, 7.578453], [3.002712, 7.311205, 1.526606], [3.007198, 7.309761, 4.54611], [3.005799, 7.309745, 7.573621], [2.982876, 7.237927, 10.622922], [0.155243, 1.90344, 12.108552], [0.172199, 1.965587, 15.130426], [0.170175, 1.920194, 18.147274], [2.802264, 2.078027, 12.114073], [2.815532, 2.104829, 15.130426], [2.80231, 2.08721, 18.151086], [2.738707, 1.954581, 0.068613], [0.109041, 6.061517, 12.141772], [0.084537, 6.007767, 15.130426], [0.106933, 6.050842, 18.117151], [2.9159, 6.11708, 12.094457], [2.910495, 6.093486, 15.130426], [2.917963, 6.111396, 18.165612], [2.936121, 6.254931, 0.031996], [0.195043, 10.016843, 12.073552], [0.1795, 9.996424, 15.130426], [0.183538, 10.006307, 18.13798], [2.782187, 10.14195, 12.046209], [2.822833, 10.135666, 15.130426], [2.820221, 10.12345, 18.155528], [2.790994, 10.141124, 0.084439], [4.328047, -0.027373, 10.604453], [4.335777, 0.033185, 13.629181], [4.343479, 0.042859, 16.638038], [4.337018, 0.031082, 19.65608], [1.608122, 3.943439, 13.629529], [1.612484, 3.945798, 16.638038], [1.553952, 3.907715, 19.555673], [4.33274, 4.061221, 10.766531], [4.259863, 4.09547, 13.648487], [4.255817, 4.085039, 16.638038], [4.336092, 4.054451, 19.501658], [-1.265847, 8.039493, 13.624492], [-1.260785, 8.016214, 16.638038], [-1.236742, 8.067336, 19.651853], [1.400536, 8.245352, 10.602036], [1.387912, 8.169176, 13.623312], [1.382548, 8.155455, 16.638038], [1.384776, 8.195499, 19.658196], [-1.359716, 12.033173, 13.609786], [-1.348447, 12.058394, 16.638038], [-1.371428, 12.011721, 19.666371], [3.018378, 4.121953, 12.170748], [3.028705, 4.136178, 15.130426], [3.016731, 4.125321, 18.101646], [-0.021314, 8.010068, 12.124767], [-0.033673, 7.965075, 15.130426], [-0.025478, 7.998184, 18.133632], [-0.005948, 8.014969, -0.000686], [1.338341, 1.849824, 10.578896], [1.389834, 1.886426, 13.608916], [1.399311, 1.914449, 16.638038], [1.345575, 1.850245, 19.679672], [1.603488, 10.192138, 13.6073], [1.595721, 10.186804, 16.638038], [1.606315, 10.202963, 19.683184], [4.377687, 1.053468, 12.098997], [4.404574, 1.095142, 15.130426], [4.388201, 1.087788, 18.14932], [-1.429651, 10.975756, 12.100172], [-1.409542, 11.006111, 15.130426], [-1.41388, 10.996242, 18.140256], [-1.424321, 10.988323, 0.035348], [0.035573, 5.004085, 10.647372], [0.024907, 4.967016, 13.621485], [0.023442, 4.955484, 16.638038], [0.036238, 5.000165, 19.612415], [2.974455, 7.149555, 13.620157], [2.97159, 7.145769, 16.638038], [2.988525, 7.222516, 19.638911]]}}, "run_times": ["r²SCAN relaxation of a strained layer in the DFT code, 2 runs (20 atoms): 35 to 98 s each on 16 vCPUs (Intel Xeon).", "r²SCAN bands and permittivity of a strained layer in the DFT code, 2 runs (20 atoms): 77 to 114 s each on 16 vCPUs (AMD EPYC).", "r²SCAN, HSE06, dielectric-dependent hybrid and spin–orbit levels of a strained layer in the DFT code, 2 runs (20 atoms): 81 to 98 s each on 16 vCPUs (AMD EPYC).", "r²SCAN relaxation of the superlattice (140 atoms): 209 s on 16 vCPUs (AMD EPYC)."]}